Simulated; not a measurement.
{"formula": "SrBi2O4", "space_group": "C2/m", "property": "lattice thermal conductivity", "of": {"temperature_K": 600}, "method": {"name": "the phonons' Boltzmann equation with three-phonon, four-phonon and isotope scattering, and wave-like tunnelling between branches, on forces from r²SCAN+rVV10", "program": "The DFT code, phono3py 4.13 and FourPhonon 1.3, with our own scripts for the force constants", "known_error": "In our tests near 300 K, some in PBEsol, crystals that were too anharmonic for this method or had imaginary modes came out at 0.3 to 4 times the measured value."}, "notes": ["The crystal is taken as perfectly ordered, and any mixing of its elements on one kind of site, as in a solid solution, would usually lower the conductivity, and greatly if their masses differ widely.", "Wavevectors q are in the reciprocal axes of the conventional cell.", "The vibrations are calculated without spin–orbit coupling, which can shift them with such heavy atoms.", "The remaining notes are on the crystal's structure and ground state.", "Without spin–orbit coupling, a wide gap in r²SCAN+rVV10 of an oxide of Bi is typically within about 10% of the measured edge of absorption.", "With spin–orbit coupling a gap in r²SCAN+rVV10 is usually too narrow, so it needn't be nearer the real one than the gap without."], "caution": "Some of these results are doubtful; see the notes after them.", "values": {"conductivity_W_per_m_K": null}, "structure": {"cell": {"a": 19.22, "b": 4.328, "c": 5.991, "beta": 93.55}, "sites": [["Sr", "4i", 0.2349, 0, 0.2605], ["Bi", "4i", 0.101, 0, 0.812], ["Bi", "4i", 0.4248, 0, 0.7258], ["O", "4i", 0.0914, 0, 0.1713], ["O", "4i", 0.2056, 0, 0.8501], ["O", "4i", 0.3268, 0, 0.5764], ["O", "4i", 0.4057, 0, 0.074]], "relaxed_in": "r²SCAN+rVV10", "starting_structure": "a calculated one from the Materials Project"}, "ground_state": {"method": "r²SCAN+rVV10", "program": "dft", "energy_above_hull_meV_per_atom": 0, "magnetic_order": "none"}, "notes_on_the_results": {"notes": ["The conductivity isn't settled, since at 600 K the calculated widths of its phonons are on average 9.8% of their frequencies, and we trust this perturbation theory only up to 8%. The fitted force constants give no imaginary phonon.", "Much of the heat would pass by tunnelling between modes, which this method overestimates in a crystal of weakly bound layers, chains or molecules. The solution itself came to 1.44 W/(m K), as a mean over directions. That and the figures below may be far off, and count as no values. In our tests, crystals that were too anharmonic mostly came out at 0.4 to 0.9 times their measured conductivities, but CuI at 4 times. The force constants were fitted to the forces in 100 randomly displaced supercells, with Born charges found by perturbation theory with r²SCAN.", "By direction, the solution came to 0.63 W/(m K) along a, 2.71 along b and 0.97 along c. The lowest isn't settled, since much of it is tunnelling between modes, which this method overestimates across weakly bound layers or chains.", "The heat capacity is 2.22 MJ/(m³ K). In displacements as large as classical thermal motion's, the cubic forces are 23% of the harmonic ones. The strongest bonds set that figure, which says little of a loosely held atom. Over all the modes, most of which carry little heat, the phonons' widths are on average 9.8% of their frequencies. Four-phonon collisions make 16% of the scattering of those that carry the heat.", "Half of the heat is carried by phonons below 41 cm⁻¹, and nine tenths below 429, in a spectrum that reaches 687. Half is carried by free paths of over 4.9 nm, in modes that hold 2.2% of the heat capacity. Half is carried by phonons that are faster than 1.9 km/s, and half by those that live longer than 3.2 ps. These medians follow whichever modes still carry the heat, so more scattering can raise them.", "By frequency, in steps of 100 cm⁻¹ from zero, the shares of the heat are 72, 6, 2, 8, 6 and 3%, with 2% above 600. By branch, counted from the lowest at each wavevector, the first 6 carry 17, 24, 16, 4, 3 and 1%, and the other 36 together 34%.", "These are the 8 modes with the largest shares of the heat on this mesh of 594 wavevectors, each with its number of equivalent wavevectors, its frequency, speed and lifetime, and their joint share: branch 2 at q = (0, 0, 1/9), ×2, 12 cm⁻¹, 1.9 km/s, 66 ps, 2.5%; branch 2 at q = (0, 1/11, 0), ×2, 15 cm⁻¹, 2.2 km/s, 40 ps, 2.3%; branch 3 at q = (0, 0, 1/9), ×2, 15 cm⁻¹, 2.5 km/s, 24 ps, 1.5%; branch 3 at q = (1/3, 0, 0), ×2, 15 cm⁻¹, 2.5 km/s, 26 ps, 1.4%; branch 2 at q = (0, 1/11, 1/9), ×4, 18 cm⁻¹, 2.1 km/s, 17 ps, 1.4%; branch 3 at q = (1/3, 1/11, 0), ×4, 29 cm⁻¹, 3.4 km/s, 6.1 ps, 1.3%; branch 1 at q = (0, 1/11, 0), ×2, 10 cm⁻¹, 2.0 km/s, 28 ps, 1.3%; branch 2 at q = (1/3, 1/11, 0), ×4, 18 cm⁻¹, 2.0 km/s, 17 ps, 1.2%. The modes nearest Γ also stand for the longer waves that the mesh misses, so their shares, and those of the lowest frequencies, depend on the mesh. The four-phonon rates are sampled at random, so the lifetime and share of a mode that is scattered mostly that way can be far off.", "It would be 16% higher without four-phonon scattering, the same with one isotope of each element, and 2% lower by relaxation times, which treat every collision as resisting the flow. Tunnelling between modes gives 29% of it, or 0.42 W/(m K), which is left out of the shares of the heat above. Tunnelling isn't calculated again for any figure in grains, with one isotope or without four-phonon scattering. Our own correction for the longest sound waves, which phono3py's mesh samples poorly, gives 7% of the conductivity. In grains of 100 nm, whose walls scatter every phonon, it is 1.30 W/(m K), or 90% as much.", "At 600 K its phonons are strongly damped. Heat then also shifts their frequencies, which is left out, and can change the value by a third or more.", "A separate calculation of its harmonic spectrum, by frozen waves, found no imaginary mode at its own wavevectors."]}, "run_times": {"this_property": ["Drawing of randomly displaced supercells: 2 s on 4 vCPUs (AMD EPYC).", "r²SCAN+rVV10 single point, 104 runs: from 12 s (42 atoms, 2×2×2 k-mesh) to 70 s (70 atoms, 4 k-points) on 16 vCPUs, summing to 52 min.", "r²SCAN DFPT permittivity and Born charges with their ground state (14 atoms, 36 k-points, 240-point k-mesh for the field's response in a reduced basis): 1.7 min on 16 vCPUs (AMD EPYC).", "phono3py and FourPhonon, phonon Boltzmann transport with three-phonon scattering and randomly sampled four-phonon processes, after a fit of force constants to given forces (14 atoms, 594 three-phonon q-points): 5.5 min on 16 vCPUs (AMD EPYC).", "Together these used 16 vCPU-hours."]}}